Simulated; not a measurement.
{"formula": "ScAl2Ge2", "space_group": "P-3m1", "property": "Bader charges", "method": {"name": "r²SCAN, with Bader's analysis of the density", "program": "our DFT code", "known_error": "In our tests on over 100 crystals, our DFT code's and VASP's mean charges of an element differed by 0.01 e in the median, and by about 0.3 e at most, in perchlorates, where our DFT code's match a calculation with all the electrons."}, "notes": ["A Bader charge is not an oxidation state: in a salt it's usually smaller, and in an alloy it also counts how the atoms share the space.", "Our own script averages the atoms' charges, and gives any maximum of the density on a bond between two like atoms of a non-metal or metalloid to those atoms.", "Electrons between the atoms, as in an electride, count as an atom's unless the density has a maximum there."], "values": {"mean_charges_e": {"Sc": 1.52, "Al": 1.79, "Ge": -2.55}, "mean_basin_volumes_Å3": {"Sc": 12.3, "Al": 8.5, "Ge": 33.2}}, "structure": {"cell": {"a": 4.163, "c": 6.385}, "sites": [["Sc", "1a", 0, 0, 0], ["Al", "2d", "1/3", "2/3", 0.3525], ["Ge", "2d", "1/3", "2/3", 0.7545]], "relaxed_in": "r²SCAN", "starting_structure": "a calculated one, made by putting other elements into a structure from the Materials Project or the Crystallography Open Database and relaxing it with the learned potential PET-OMat"}, "ground_state": {"method": "r²SCAN", "program": "our DFT code", "energy_above_hull_meV_per_atom": 13, "magnetic_order": "none"}, "run_times": {"this_property": ["Our DFT code, r²SCAN single point with Bader charges (5 atoms, 1,125 k-points): 11 s on 4 vCPUs (AMD EPYC)."]}}